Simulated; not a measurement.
{"formula": "Sr2MgPt3Ga4", "space_group": "P-4m2", "property": "orbital make-up of the electronic states", "method": {"name": "r²SCAN, with Löwdin's projections of the states", "program": "our DFT code", "known_error": "In our tests on 61 crystals, our DFT code and VASP agreed within 0.05 eV on a centre and 1 point on a share nine times in ten, but another choice of orbitals often changes a share by 10 to 60% of itself, and typically moves a centre by 0.1 eV, or by 0.3 for an early metal's d and 0.7 for a metal's p."}, "notes": ["Our DFT code projects the states on free atoms' orbitals, made orthogonal by Löwdin's method, and our own script averages over energy, so counts and shares are approximate.", "A shell's centre is the mean energy of the middle 80% of its filled states, over all its element's atoms, and its marks are the means around their 10% and 90% points. Its count includes its share of the bonds, so a formally empty shell has one too.", "Energies are from the Fermi level, and states are counted down to −12 eV, or −17 for Ga 4s and Ga 4p. A shell may have gaps between its marks, so its centre is a mean and needn't be a level. Weight in a distant band can pull a mark far out, and the centre too.", "Densities of states are of both spins, and are converged to about 5%, except beside narrow peaks and in dips. Those at the Fermi level are averaged over about 0.1 eV, so beside a steep edge they take in its tail.", "The rest of the states lies in shells that aren't named, such as most elements' outer s, or in no orbital, as between the atoms. Most metals' empty p shells aren't projected on, so their neighbours' counts and shares take in part of that weight.", "The empty d shell of Sr is projected on for the shares, and not for the counts.", "The d shell of Sr is wide enough to take in part of the neighbours' states, so its weight at the Fermi level can be too high.", "These states are calculated without spin–orbit coupling, which would split Pt 5d."], "values": {"filled_shells": {"Pt 5d": {"electrons_per_atom": 9.1, "centre_eV": -3.41, "lower_mark_eV": -4.8, "upper_mark_eV": -2.0}, "Ga 4s": {"electrons_per_atom": 1.4, "centre_eV": -6.49, "lower_mark_eV": -8.7, "upper_mark_eV": -1.5}, "Ga 4p": {"electrons_per_atom": 2.4, "centre_eV": -2.83, "lower_mark_eV": -6.1, "upper_mark_eV": -0.3}}, "states_at_the_fermi_level_per_eV_per_atom": 0.54, "mean_states_per_eV_per_atom_in_ranges_from_the_fermi_level": {"−1.5 to 0 eV": 0.43, "−0.3 to 0 eV": 0.55, "0 to 0.3 eV": 0.51, "0 to 1.5 eV": 0.41}, "shares_at_the_fermi_level_percent": {"Ga 4p": 49, "Sr 4d": 21, "Pt 5d": 17, "Ga 4s": 4, "the rest": 9}, "states_at_the_fermi_level_per_eV_per_atom_of_its_element": {"Sr 4d": 0.56, "Pt 5d": 0.31, "Ga 4s": 0.054, "Ga 4p": 0.66}}, "structure": {"cell": {"a": 4.326, "c": 10.893}, "sites": [["Sr", "2g", 0, 0.5, 0.2592], ["Mg", "1a", 0, 0, 0], ["Pt", "1b", 0.5, 0.5, 0], ["Pt", "2g", 0, 0.5, 0.6253], ["Ga", "1c", 0.5, 0.5, 0.5], ["Ga", "1d", 0, 0, 0.5], ["Ga", "2g", 0, 0.5, 0.8584]], "relaxed_in": "r²SCAN", "starting_structure": "a calculated one from the Alexandria database"}, "ground_state": {"method": "r²SCAN", "program": "our DFT code", "energy_above_hull_meV_per_atom": 66, "magnetic_order": "none"}, "notes_on_the_results": {"notes": ["Within 1.5 eV of the Fermi level the density of states, per eV and atom and averaged over about 0.1 eV, is highest (0.55) at −0.15 eV. Within 1.5 eV of the Fermi level it is lowest (0.27) at the upper end of that range."]}, "run_times": {"this_property": ["Our DFT code, r²SCAN single point with density of states, 2 runs (10 atoms, 256 k-points, 1,350-point k-mesh for the density of states): 21 to 32 s each on 16 vCPUs (AMD EPYC).", "Of these, the runs added for the analysis of the shells (methods run: r²SCAN) used 8.5 vCPU-minutes.", "Of these, the runs added for the analysis of the Fermi level (methods run: r²SCAN) used 5.6 vCPU-minutes.", "A calculation may also rest on runs that weren't added for it."]}}